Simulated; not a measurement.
{"formula": "KAcCr2O8", "space_group": "P-3m1", "property": "spin–orbit splittings at the band edges", "method": {"name": "r²SCAN with spin–orbit coupling", "program": "dft", "known_error": "In our tests on 11 semiconductors with no atom heavier than tellurium, r²SCAN's split-off energies were typically 5% under the measured ones (in Carrier and Wei, arXiv:cond-mat/0403409), while its gaps are usually too narrow, and its spin splittings have had only one test against measurement (Sakano et al., arXiv:1205.3005)."}, "notes": ["The bands, and so the gap, were made self-consistent with spin–orbit coupling, with no atom moved.", "The crystal has an inversion, which with time reversal keeps every level twofold, so no band's spins are split.", "The remaining notes are on the crystal's structure and ground state.", "In a chromate or an alkali metal's vanadate, the gap in r²SCAN can be too wide, as four were by 15 to 23% in our tests."], "structure": {"cell": {"a": 5.882, "c": 7.774}, "sites": [["K", "1a", 0, 0, 0], ["Cr", "2d", "1/3", "2/3", 0.2146], ["Ac", "1b", 0, 0, 0.5], ["O", "2d", "1/3", "2/3", 0.0099], ["O", "6i", 0.1801, 0.8199, 0.2863]], "relaxed_in": "r²SCAN", "starting_structure": "a calculated one from the Alexandria database"}, "values": {"r²SCAN_gap_without_the_coupling_eV": 3.18, "r²SCAN_gap_with_the_coupling_eV": 3.13, "valence_top_at": "Γ", "conduction_bottom_at": "Γ", "valence_spin_splitting_meV": 0, "valence_spin_splitting_coefficient_α_eV_Å": 0, "conduction_spin_splitting_meV": 0, "conduction_spin_splitting_coefficient_α_eV_Å": 0}, "ground_state": {"method": "r²SCAN", "program": "dft", "energy_above_hull_meV_per_atom": 30, "magnetic_order": "none"}, "notes_on_the_results": {"notes": ["Without the coupling, neither edge is a threefold level that lies clear of the other bands, so no split-off energy is given."]}, "run_times": {"this_property": ["r²SCAN+SOC single point with band energies (12 atoms, 48 k-points, with a search for the band edges over many further k-points): 75 s on 16 vCPUs (Intel Xeon)."]}}